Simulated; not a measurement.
{"formula": "ScTi3Ir4", "space_group": "P4/mmm", "property": "Mössbauer parameters", "of": {"nucleus": "193Ir"}, "method": {"name": "r²SCAN", "program": "dft", "known_error": "These runs use's own PAW data, which differ from the ground state's."}, "notes": ["Spin–orbit coupling is left out, which can move the gradients at and beside Ir. In our tests it moved some heavy elements' by next to nothing, and Bi's in Bi₂Se₃ by over half."], "values": {"sites": {"Ir": {"isomer_shift_mm_per_s": 1.29, "quadrupole_splitting_mm_per_s": 1.03, "Vzz_1e21_V_per_m2": 6.11, "asymmetry": 0.78, "Vzz_axis": "along c"}}}, "structure": {"cell": {"a": 4.218, "c": 6.893}, "sites": [["Sc", "1a", 0, 0, 0], ["Ti", "1b", 0, 0, 0.5], ["Ti", "1c", 0.5, 0.5, 0], ["Ti", "1d", 0.5, 0.5, 0.5], ["Ir", "4i", 0, 0.5, 0.265]], "relaxed_in": "r²SCAN", "starting_structure": "a calculated one from the Alexandria database"}, "ground_state": {"method": "r²SCAN", "program": "dft", "energy_above_hull_meV_per_atom": 47, "magnetic_order": "none"}, "notes_on_the_results": {"notes": ["The parameters are for atoms at rest. Velocities are for the γ ray of 73 keV. The splitting has the sign of eQVzz, for the ground level's tabulated quadrupole moment Q of +751 mb (Stone, IAEA, INDC(NDS)-0833, 2021).", "By Löwdin's projections in the DFT code, Ir's d orbitals hold 8.02 electrons, and dxy + dx²−y² − (dxz + dyz)/2 − dz² is −0.11, with z along the axis of Vzz. These counts move charge from anions to cations, so they compare only between sites with like neighbours, and to about 0.03 electron. A positive imbalance makes Vzz more positive, but uneven p orbitals, which aren't counted, often outweigh it.", "The isomer shift is against Ir metal, from the density at the nucleus by a straight line that is fitted to the measured shifts of 7 sites. So few sites make the known error itself unsure, and five of them are complex ions, which we calculated in salts of our own choice."]}, "run_times": {"this_property": ["r²SCAN single point with electric field gradients (8 atoms, 3,136 k-points): 56 s on 4 vCPUs (Intel Xeon).", "r²SCAN single point with electric field gradients on a coarser k-mesh as a check (8 atoms, 1,452 k-points): 49 s on 4 vCPUs (Intel Xeon).", "r²SCAN single point (8 atoms, 720 k-points): 25 s on 4 vCPUs (AMD EPYC).", "Together these used 8.7 vCPU-minutes."]}}